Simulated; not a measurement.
{"film": "amorphous In–Ga–Zn oxide (In:Ga:Zn = 3:2:1)", "defect": "one added H", "series": "Added H atoms in amorphous In–Ga–Zn oxide (In:Ga:Zn = 3:2:1), from site to site", "method": "Plane-wave PAW DFT in our DFT code, at the one k-point (¼, ¼, ¼) and at the film's own fixed lattice. r²SCAN found the structures, with the middle of a smooth cutoff at 330 eV in the searches and then at 540 eV. HSE06, DD-PBE0 and HISS are single points at those structures, at 510 eV. DD-PBE0 has 1/ε∞ = 0.267 of exact exchange, by the film's calculated ε∞, and HISS is a double range-separated hybrid. An even number of electrons was relaxed without spin, and then tested for a lower magnetic state in r²SCAN, but in the hybrids only at saddles with a narrow gap. \"HSE06, relaxed\" is no single point, but has each structure converged again in HSE06. At each charge DFT relaxed starting structures about the site, and for a full shell that stayed there a learned potential proposed more. The lowest form at the site was taken, which needn't be the lowest in the cell. Where hops were searched, it then settled, step by step, into any lower minimum that it reaches with its electrons kept, either over less than 0.2 eV or, if that minimum is no hop away, by a way no higher than its lowest hop. Values are for the settled form unless they say otherwise. H was searched throughout one sphere, of radius 3.5 Å about an O, so its forms lie at different places. At +1 it's a hydroxyl. At −1 it was searched as H⁻ on metal, and separately as a hydroxyl beside two electrons that metals trap within 4.2 Å of the H, and a level takes the lower of those in each method unless it says otherwise. That second search mostly began by drawing two metals together as the O between them made way. It had no learned potential, hops or settling, so how fast its form arises is unknown, and charge 0 wasn't started from it. A formation energy has the Fermi level at the conduction edge, counts O from ½O₂ and H from ½H₂ at rest, and has Kumagai and Oba's correction for a charge's images. A level (q/q′) is the Fermi level at which those charges tie. Levels are counted from the same method's conduction edge in the perfect cell, with its atoms at rest, so a negative one is in the gap and a positive one in the band. That edge is at Γ, from a 2×2×2 mesh. Electrons that spread over more than a quarter of the atoms are the band's, and give no value. Atoms' shares and charges, lengths and harmonic wavenumbers are r²SCAN's. A free energy adds the ideal gas and three modes for each atom that comes or goes, and no other change in the film's vibrations or edges. To see whether the glass itself had relaxed, each full shell's form was undone, with any missing O put back in the best of up to 25 holes. A form one hop away wasn't, and may include such a gain. It's the end of one of the lowest few hops, and others may end lower. In, Ga and Zn count as bonded to O within 2.65, 2.35 and 2.5 Å, and to H within 2.45, 2.2 and 2.25. A bond to O is broken or made if it passes that by 0.15 Å on both sides. Coordinates are in Å from the O, the vacant site, the H or the middle of two H.", "film's_making": "The film is modelled by 8 cubic, periodic and stoichiometric cells of 174 atoms, with no surface and no hydrogen of their own. A learned potential cooled each from a melt, at 10 K/ps from 1,900 to 700 K, at no pressure. r²SCAN relaxed the cells to zero pressure, though a cube keeps a shear stress of about 1 GPa, and aged them: it put a vacancy (neutral, and +2) or a proton at each O, or a hydride beside each metal atom, relaxed, undid that and relaxed again, and kept any form that was over 0.04 eV lower with no O–O or metal–metal bond. A wider search can still find lower ones. A sputtered or ALD film isn't made so, and its structure may differ.", "known_errors": "At 34 sites r²SCAN's search was repeated with twice the effort and another seed. Of their 60 forms, 49 kept their energy within 0.05 eV. Seven came out lower, by up to 0.4 eV (about 30% of r²SCAN's gap), and four higher, by up to 0.75. Forms in five compositions were relaxed again in cells eight times as large, in r²SCAN at the lower cutoff and with no new search. Some bare vacancies then gave their electrons to the band, and fell by 0.4 to 1.5 eV (30% of r²SCAN's gap or more), so the small cell can hold forms that a film wouldn't. They were all three neutral ones whose filled level lay within 0.3 eV of the conduction edge, three of 13 from there to 0.7, and seven of nine at +1 within 0.6, but none of 13 deeper forms. With electrons kept at the defect, 39 levels moved by 0.05 eV (root mean square; 4% of that gap), and 81 formation energies by 0.06, but 20 others, in which more than five atoms move over 0.5 Å, by 0.18 (15%). At the same structures, 16 r²SCAN levels differed in VASP by 0.04 eV, and 40 formation energies by 0.07 (root mean squares; 3 and 5% of the gap). From each method's conduction edge, 29 levels lay on average 0.57 eV higher in r²SCAN than in the RPA with G₀W₀'s edge, and 0.40 higher in HSE06 (19 and 14% of G₀W₀'s gap). DD-PBE0's and HISS's differed from the RPA's by 2 and 5% of it (root mean squares), though their gaps are 17% wider. Those tests were made before the hydroxyl was searched at −1. With about twice the starts its energy stayed within 0.05 eV at 17 of 24 sites, fell at six, by up to 0.3 eV (about 25% of r²SCAN's gap), and rose at one, by 0.4. A site then also starts from the whole cell's other minima, which lowered about one in eight, by a median of 0.3 eV and up to 1.2. Others may be missed by as much. In cells eight times as large, 20 forms with two electrons trapped beside one H were relaxed again too. Five of the nine whose filled level lay over r²SCAN's conduction edge or within 0.3 eV of it gave them to the band, but none of 11 deeper ones. With their electrons kept, their levels moved by 0.05 eV (root mean square; 3% of r²SCAN's gap). With the hydroxyl, 13 r²SCAN levels differed in VASP by 0.02 eV (2% of the gap), and 11 lay on average 0.57 eV over the RPA's, HSE06's 0.36 over, DD-PBE0's 0.04 under and HISS's 0.06 over (19, 12, 1 and 2% of G₀W₀'s gap). The correction for images puts its whole charge at the H, which by a model of two point charges lowers its level by about 0.02 eV.", "lab_check": "We found no measured thermodynamic level or formation energy of this defect in an amorphous film, so those and their trends with composition are unchecked. r²SCAN and HSE06 make H a shallow donor in crystalline ZnO, In₂O₃ and β-Ga₂O₃, as H or muonium is observed to be, while DD-PBE0 and HISS put its (+1/−1) level 0.3 eV under β-Ga₂O₃'s conduction edge. In dense amorphous InGaZnO₄ each method makes the lowest H⁺ stabler than the lowest H⁻ up to the conduction edge, in all eight cells, and in HSE06 no neutral atom was stable at any of 58 sites, as measured carriers and muons imply. A hydroxyl beside two trapped electrons, which was searched after that check, is stabler than the cell's lowest H⁺ at the edge in one of them in DD-PBE0 and HISS, and in none in r²SCAN or HSE06. With no bar set, H⁻'s filled level there (at the 50 or so sites where it stood out from the valence band) was on average 27% shallower in HSE06 than a measured state that grows with H but may be OH's, and 3 to 6% deeper in HISS and DD-PBE0. Five of hydrogen's harmonic wavenumbers in crystalline ZnO and In₂O₃ were 5.3% from measured ones in r²SCAN (root mean square, with the stretches' anharmonicity taken out), which just misses our bar of 5%. HSE06's gap of amorphous InGaZnO₄ is 21% under measured ones, and DD-PBE0's and HISS's are 8 to 9% over.", "cell": {"atoms": "In36 Ga24 Zn12 O102", "side_Å": 13.09, "film's_density_g/cm³": 6.15}, "site": "cell 6, site 150, an O that was chosen at random, apart from its cell's others", "cell's_gap_eV": {"r²SCAN": 1.32, "HSE06": 2.42, "DD-PBE0": 3.28, "HISS": 3.38, "HSE06, relaxed": 2.48}, "calculated_static_permittivity_in_the_correction": 14.0, "charges": [{"charge": "+1", "starting_structures": "52, of which 9 went to another place or bonding", "hydrogen_is": "a hydroxyl", "hydrogen": [{"nearest_O_Å": 1.028, "next_O_Å": 1.46, "between_those_O_Å": 2.49, "nearest_O's_metals": "Ga at 1.87 Å (4 O), In at 2.18 Å (6 O)", "Bader_charge_e": 0.64}], "from_the_chosen_site_Å": 1.49, "film's_change": {"furthest_move": "O by 0.60 Å", "move_over_0.5_Å": "3 O", "bonds_broken": "2 In–O and 2 Ga–O", "bonds_made": "2 In–O"}, "atoms_within_3.5_Å_xyz": "H 0.00 0.00 0.00; O -0.65 -0.76 0.24; O 0.90 1.11 -0.27; Ga -2.12 0.15 0.95; Zn 2.49 0.08 -0.41; Ga 0.15 2.09 -1.64; O -0.89 0.73 -2.43; In 0.47 -2.38 1.18; O -1.99 1.97 0.86; Ga -0.76 -1.08 -2.74; O 2.56 -1.80 0.00; O 1.04 -1.21 2.78; In 1.66 2.39 1.38; O 0.20 1.70 2.76; O 1.03 -1.52 -2.77; O -1.86 -0.20 2.80", "H's_wavenumbers_cm⁻¹": [2492, 1327, 1034], "formation_energy_eV": {"r²SCAN": -1.21, "HSE06": -1.16, "DD-PBE0": -0.81, "HISS": -0.97, "HSE06, relaxed": -1.09}, "of_which_the_images'_correction_in_r²SCAN_eV": 0.08, "to_add_for_a_free_energy_eV": {"for its H, against 0.05 bar of H₂": {"100 °C": 0.42}}}, {"charge": "0", "searched_without": "any start from the hydroxyl beside trapped electrons, which with one electron may be a form too, and the lowest", "starting_structures": "2, of which 1 trapped their charge elsewhere in the film and 1 gave electrons to the conduction band", "no_form": "r²SCAN found none here, and the hybrids weren't tried."}, {"charge": "−1", "searched_as": "H⁻ on metal", "starting_structures": "45, of which 4 went to another place or bonding and 9 gave electrons to the conduction band", "hydrogen_is": "H on metal", "hydrogen": [{"nearest_O_Å": 2.428, "its_metals": "In at 1.85 Å (5 O), In at 1.89 Å (5 O)", "Bader_charge_e": -0.45}], "from_the_chosen_site_Å": 2.7, "film's_change": {"furthest_move": "O by 0.64 Å", "move_over_0.5_Å": "3 O and 1 Zn", "bonds_broken": "1 In–O, 1 Ga–O and 2 Zn–O", "bonds_made": "2 In–O and 1 Zn–O"}, "atoms_within_3.5_Å_xyz": "H 0.00 0.00 0.00; In 1.66 -0.37 0.73; In -0.28 1.66 -0.87; Zn -0.90 -2.08 0.35; O 1.01 -2.18 -0.37; O -0.17 -1.24 2.11; O 1.56 1.93 0.38; O -1.76 1.77 0.69; O 0.84 0.49 -2.43; In -1.71 0.23 2.05; O -2.45 -0.99 0.47; O -1.94 0.68 -2.01; Ga -3.19 -0.09 -0.92; Ga 0.95 -2.36 -2.21", "H's_wavenumbers_cm⁻¹": [1538, 1137, 709], "highest_filled_Kohn–Sham_level_with_over_8%_on_H,_where_near_or_over_the_valence_edge_eV": {"HSE06": -2.12, "DD-PBE0": -2.96, "HISS": -2.93, "HSE06, relaxed": -2.2}, "formation_energy_eV": {"r²SCAN": 1.27, "HSE06": 1.09, "DD-PBE0": 0.71, "HISS": 0.71, "HSE06, relaxed": 1.07}, "of_which_the_images'_correction_in_r²SCAN_eV": 0.08, "to_add_for_a_free_energy_eV": {"for its H, against 0.05 bar of H₂": {"100 °C": 0.33}}}, {"charge": "−1", "searched_as": "a hydroxyl beside two trapped electrons", "starting_structures": "93, of which 61 gave electrons to the conduction band, 15 went to another place or bonding and 2 trapped their charge elsewhere in the film", "hydrogen_is": "a hydroxyl", "hydrogen": [{"nearest_O_Å": 1.027, "next_O_Å": 1.48, "between_those_O_Å": 2.5, "nearest_O's_metals": "Ga at 1.86 Å (4 O), In at 2.21 Å (6 O)", "Bader_charge_e": 0.64}], "trapped_electrons": {"of_the_highest_filled_level": "In with 4 O has 17% (and gains 0.50 e), In with 5 O has 16% (and gains 0.47 e)", "closest_of_those_metals": "In–In at 2.87 Å, against 3.29 in the perfect film"}, "from_the_chosen_site_Å": 1.55, "film's_change": {"furthest_move": "O by 0.86 Å", "move_over_0.5_Å": "4 O", "bonds_broken": "2 In–O and 1 Ga–O", "bonds_made": "1 In–O and 1 Zn–O"}, "atoms_within_3.5_Å_xyz": "H 0.00 0.00 0.00; O -0.69 -0.73 0.23; O 0.93 1.11 -0.30; Ga -2.12 0.17 0.99; Zn 2.56 0.05 -0.42; In 0.43 -2.31 1.28; Ga 0.25 2.10 -1.68; O -0.75 0.78 -2.58; O 2.25 -1.60 0.48; O -1.93 1.99 0.90; Ga -0.64 -1.06 -2.69; In 1.65 2.36 1.36; O 0.22 1.65 2.81; O 1.14 -1.49 -2.68; O -1.87 -0.18 2.85; O 0.97 -1.29 3.01", "H's_wavenumbers_cm⁻¹": [2520, 1275, 1076], "trapped_electrons'_Kohn–Sham_level_eV": {"r²SCAN": -0.04, "HSE06": -0.51, "DD-PBE0": -1.26, "HISS": -0.91, "HSE06, relaxed": -0.73}, "formation_energy_eV": {"r²SCAN": 0.32, "HSE06": 0.03, "DD-PBE0": -0.31, "HISS": -0.18, "HSE06, relaxed": -0.02}, "of_which_the_images'_correction_in_r²SCAN_eV": 0.05, "to_add_for_a_free_energy_eV": {"for its H, against 0.05 bar of H₂": {"100 °C": 0.42}}, "relaxed_at_+1,_in_r²SCAN_at_the_lower_cutoff": {"over_the_form_given_at_+1_eV": 0.05, "film's_furthest_atom_from_its_first_place_Å": 0.53}}], "level_(+1/−1)_from_the_conduction_edge_eV": {"r²SCAN": 0.76, "HSE06": 0.6, "DD-PBE0": 0.25, "HISS": 0.39, "HSE06, relaxed": 0.54}, "that_level_with_each_form_at_−1_eV": {"searched as H⁻ on metal": {"r²SCAN": 1.24, "HSE06": 1.12, "DD-PBE0": 0.76, "HISS": 0.84, "HSE06, relaxed": 1.08}, "searched as a hydroxyl beside two trapped electrons": {"r²SCAN": 0.76, "HSE06": 0.6, "DD-PBE0": 0.25, "HISS": 0.39, "HSE06, relaxed": 0.54}}, "stable_charge_at_the_conduction_edge,_before_any_hop": {"r²SCAN": "+1", "HSE06": "+1", "DD-PBE0": "+1", "HISS": "+1", "HSE06, relaxed": "+1"}, "those_methods_agree_on_it": true, "repeats": [{"method": "Exact exchange with RPA correlation in our DFT code, on r²SCAN's orbitals, with a screening cutoff of 200 eV and at the same k-point and structures. The program warns of so coarse a mesh, but in one InGaZnO₄ cell a 2×2×2 one moved a level and two barriers by under 0.01 eV (about 1% of a barrier). The gap and the edge are G₀W₀'s, on r²SCAN, with a 2×2×2 mesh and a screening cutoff of 100 eV, and the images' correction is r²SCAN's.", "cell's_gap_eV": 2.74, "level_(+1/−1)_with_the_first_form_at_−1,_from_the_conduction_edge_eV": 0.66}], "notes": ["In the second form at −1, in r²SCAN, the highest filled level lies over the conduction edge or within 0.3 eV of it, so in a larger cell the band may take its electrons."], "note_on_the_runs": "A run of rough relaxations has up to four, with the time of all and the steps of the longest.", "run_times": ["rough r²SCAN relaxations of a search, in our DFT code, 31 runs (174 to 175 atoms): 59 to 688 s each on 8 vCPUs (AMD EPYC).", "relaxations with a learned potential, and not DFT, 2 runs (175 atoms): 7 to 9 s each on one shared H100.", "r²SCAN relaxation and single point, in our DFT code, 6 runs (174 to 175 atoms): 177 to 446 s each on 8 vCPUs (AMD EPYC, Intel Xeon).", "single points in HSE06, DD-PBE0, HISS, with the search for lower states, in our DFT code, 3 runs (174 to 175 atoms): 38 to 39 s each on one H200.", "HSE06 relaxation and single point, in our DFT code, 3 runs (174 to 175 atoms): 21 to 22 s each on one H200.", "r²SCAN force constants by finite differences, in our DFT code, 3 runs (175 atoms): 163 to 1,175 s each on 8 vCPUs (AMD EPYC, Intel Xeon).", "the molecule H₂ in each method, in our DFT code (2 atoms): 179 s on 8 vCPUs (AMD EPYC).", "rough r²SCAN relaxations of a search, in our DFT code, 26 runs (174 to 175 atoms): 166 to 1,892 s each on 4 vCPUs (AMD EPYC, Intel Xeon).", "single points in HSE06, DD-PBE0, HISS, with the search for lower states, in our DFT code (175 atoms): 82 s on one H100.", "HSE06 relaxation and single point, in our DFT code (175 atoms): 31 s on one H100.", "single point with r²SCAN, then GW, in our DFT code (174 atoms): 44 s on one H100.", "single point with r²SCAN, then the RPA, in our DFT code, 2 runs (175 atoms): 102 s each on one H100.", "single points in r²SCAN, HSE06, DD-PBE0, HISS, with the search for lower states, in our DFT code (174 atoms): 124 s on one H200.", "single points in HSE06, with the search for lower states, in our DFT code (174 atoms): 36 s on one H200."]}